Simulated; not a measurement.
{"formula": "KNaCmF6", "space_group": "P-3", "property": "magnetic ground state among collinear orders", "method": {"name": "r²SCAN", "program": "dft", "known_error": "On compounds of Ce, Yb and the actinides in our tests, it told rightly whether a magnet has a net moment or is an antiferromagnet in 29 of 41, and gave moments to 30 of 43 that have no magnetic order."}, "notes": ["The moments are spins alone, and a site's is that within a sphere whose radius is about 0.4 of its atom's shortest bond.", "The values with spin–orbit coupling rest on a further run, with no atom moved and the spins started along c. All the others leave it out.", "Nearly all the compounds of Cm from which the hull is built are copies of like elements' compounds, so a missing competing phase is likelier than usual.", "A partly filled 5f shell has several states in r²SCAN, and a calculation can end in one that is up to 0.1 eV per atom above the lowest, with another gap and another ranking of the magnetic orders.", "The moments on curium are the spins alone, without the orbital moment, which opposes the spin and is usually as large or larger. The real moments on curium, and their order, may be quite different, or they may vanish.", "r²SCAN puts the filled 5f levels of curium too high and the empty ones too low, so the real gap may be much wider than r²SCAN's, as it was by 1.5 to 2 eV in our tests of three dioxides."], "caution": "Some of these results are doubtful; see the notes after them.", "structure": {"cell": {"a": 6.177, "c": 7.683}, "sites": [["K", "2d", "1/3", "2/3", 0.1131], ["Na", "2c", 0, 0, 0.2836], ["Cm", "2d", "1/3", "2/3", 0.6255], ["F", "6g", 0.0665, 0.3842, 0.4031], ["F", "6g", 0.1026, 0.3811, 0.8186]], "relaxed_in": "r²SCAN", "starting_structure": "a guess, made by putting other elements into another crystal's structure, with its cell estimated from like compounds, by learned potentials and a fit to DFT's volumes"}, "values": {"magnetic_order": "ferromagnetic", "kind_of_order_is_decided_in_this_method": false, "net_moment_μB_per_formula_unit": 6.0, "magnetisation_T": 0.55, "site_moments_μB": {"Cm": 5.63}, "with_spin_orbit": {"sizes_of_spin_moments_μB": {"Cm": 5.36}, "net_spin_moment_μB_per_formula_unit": 5.79}, "without_it_on_the_same_k_points": {"sizes_of_spin_moments_μB": {"Cm": 5.63}, "net_spin_moment_μB_per_formula_unit": 6.0}, "list_of_orders": [{"order": "parallel spins", "energy_meV_per_magnetic_atom": 0}, {"order": "spins opposed in none of the Cm–Cm pairs at 4.05 Å, all at 6.77 Å and none at 7.39 Å", "energy_meV_per_magnetic_atom": 0.9}, {"order": "spins opposed in 1/3 of the Cm–Cm pairs at 4.05 Å, 1/3 at 6.77 Å and 2/3 at 7.39 Å", "energy_meV_per_magnetic_atom": 4.3}, {"order": "spins opposed in 1/3 of the Cm–Cm pairs at 4.05 Å, 1/3 at 6.77 Å and all at 7.39 Å", "energy_meV_per_magnetic_atom": 4.3}, {"order": "spins opposed in all of the Cm–Cm pairs at 4.05 Å, none at 6.77 Å and all at 7.39 Å", "energy_meV_per_magnetic_atom": 9.9}]}, "ground_state": {"method": "r²SCAN", "program": "dft", "energy_above_hull_meV_per_atom": 13}, "notes_on_the_results": {"notes": ["By their coarse meshes of k-points, the list's energies can be several meV off.", "The magnetic order is undecided, since the lowest states are too close to rank with confidence. One of them has opposed spins and no net moment, and the values are for another.", "This is the lowest state found from nine collinear starts. The list's distances and energies, per Cm, are from rougher runs with fewer k-points, on the structure relaxed from parallel spins. With the full k-points, and relaxed only where that promised a gain, the best other state lies 0.9 meV per Cm higher. The list leaves out further states, from +4.7 up."]}}